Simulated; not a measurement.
{"formula": "La2MgPtO6", "space_group": "P2_1/c", "property": "surface energy and band edges", "of": {"face": "(0 0 1)", "termination": "half a plane of La2O2, with 2 O at 1.62 Å beneath it as cut"}, "method": {"name": "r²SCAN on a slab, with HSE06 for the band edges that are marked so", "program": "dft", "known_error": "In our tests on ten faces, ionisation energies were on average 0.4 eV off in HSE06 and 0.8 in r²SCAN, and up to 1.1 and 1.7 too low (MgO), and seven faces' affinities 0.3 and 0.4 eV off on average, and up to 0.9 and 1.2; the surface energy is untested."}, "notes": ["The band edges are the crystal's own, and leave out the face's states in the gap.", "The cut leaves half of one plane on each side, and a face that ends in a whole plane can have very different values.", "The cut breaks 25.4 La–O (2.44 to 2.80 Å) and 6.3 Mg–O (2.05 Å) bonds per nm², for the two new faces together.", "The slab is bare and stoichiometric. A learned potential (PET-OMat) chose its cut and starting positions, from which r²SCAN relaxed it, with its middle held. A reconstruction may have been missed.", "The values leave out spin–orbit coupling.", "The remaining notes are on the crystal's structure and ground state.", "In our tests on compounds of Rh, Ir, Pd, Pt or Au with oxygen or a halogen, the gap in r²SCAN was typically 30 to 50% narrower than HSE06's, which may itself be too wide."], "caution": "Some of these results are doubtful; see the notes after them.", "structure": {"cell": {"a": 5.589, "b": 5.642, "c": 9.692, "beta": 125.23}, "sites": [["La", "4e", 0.2589, 0.0414, 0.7498], ["Mg", "2a", 0, 0, 0], ["Pt", "2d", 0.5, 0, 0.5], ["O", "4e", 0.1695, 0.0187, 0.2519], ["O", "4e", 0.2567, 0.7087, 0.0443], ["O", "4e", 0.3372, 0.2129, 0.0446]], "relaxed_in": "r²SCAN", "starting_structure": "a calculated one from the Open Quantum Materials Database", "slab": {"atoms": 60, "thickness_A": 23.8, "surface_cell": {"a": 5.59, "b": 5.64, "gamma": 90.0}}}, "values": {"surface_energy_J_per_m2": 1.93, "ionisation_energy_eV": 3.75, "electron_affinity_eV": 1.14, "ionisation_energy_hse06_eV": 4.49, "electron_affinity_hse06_eV": 0.58, "gap_at_face_eV": 2.27, "empty_surface_states_below_conduction_bottom_eV": 0.33, "tensile_surface_stress_averaged_over_directions_N_per_m": 1.2, "outer_atoms_move_out_from_slab_middle_A": {"O": 0.03, "La": -0.37}}, "ground_state": {"method": "r²SCAN", "program": "dft", "energy_above_hull_meV_per_atom": 0, "magnetic_order": "none"}, "notes_on_the_results": {"notes": ["The lowest of the face's empty states lies only 1.47 eV under the vacuum level, and so may reach well outside the face.", "Another cut of this face, which the learned potential puts about as low or lower, wasn't calculated to the end or failed a check."]}, "run_times": {"this_property": ["The learned potential PET-OMat, first guess at the structure, which DFT may not use (20 atoms): 8 s on 4 vCPUs (Intel Xeon).", "The learned potential PET-OMat, screening and relaxations of candidate slabs, 3 runs (at most 128 atoms): from 90 s (1 face) to 7.6 min (14 faces) on 16 vCPUs, summing to 11 min.", "r²SCAN relaxation in a fixed cell, 8 runs (cell with vacuum): from 36 s (40 atoms, 9 k-points, 7 steps) to 1.8 min (120 atoms, 6 k-points, 8 steps) on 16 vCPUs (AMD EPYC), summing to 8.7 min.", "r²SCAN single point, 19 runs: from 14 s (20 atoms, 144 k-points) to 12 min (120 atoms, 50 k-points, cell with vacuum) on 16 vCPUs (AMD EPYC), summing to 34 min.", "r²SCAN single point, 3 runs: from 23 s (20 atoms, 4×4×4 k-mesh) to 61 s (40 atoms, 9 k-points, cell with vacuum) on 4 vCPUs (AMD EPYC), summing to 2.1 min.", "r²SCAN single point with band energies, 4 runs (cell with vacuum): from 89 s (60 atoms, 16 k-points, bands at 28 k-points) to 3.4 min (120 atoms, 12 k-points, bands at 17 k-points) on 16 vCPUs (AMD EPYC), summing to 9.9 min.", "r²SCAN single point with band energies, 2 runs (20 atoms, bands at 1 k-point): 12 s (36 k-points) and 15 s (32 k-points) on 4 vCPUs (AMD EPYC).", "HSE06 single point with band energies (20 atoms, 32 k-points, bands at 1 k-point): 24 s on 16 vCPUs (AMD EPYC).", "HSE06 single point, 2 runs (80 atoms, 6 k-points, cell with vacuum): 2.6 to 2.9 h each on 32 vCPUs (AMD EPYC).", "HSE06 single point, 2 runs (40 atoms, 9 k-points, cell with vacuum): 11 to 25 min each on 16 vCPUs (AMD EPYC).", "Together these used 203 vCPU-hours.", "These runs were for 6 cuts of its faces together."]}}